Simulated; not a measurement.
{"formula": "La3P2Te", "space_group": "P-3m1", "property": "surface energy and work function", "of": {"face": "(0 0 0 1)", "termination": "half a plane of Te, with La at 2.14 Å beneath it as cut"}, "method": {"name": "r²SCAN+rVV10 on a slab", "program": "dft", "known_error": "In our r²SCAN tests, work functions were 0.2 eV too low on average and up to 0.7 (37 faces of 16 crystals), and five elements' mean surface energies within 21% of measurement; compounds' are untested."}, "notes": ["The surface stress is rough: in our test on one face of a metal, it went from 0.8 to 1.9 N/m with the mesh and the thickness.", "The cut leaves half of one plane on each side, and a face that ends in a whole plane can have very different values.", "The cut breaks 18.5 La–Te (3.29 Å) bonds per nm², for the two new faces together.", "The slab is bare and stoichiometric. A learned potential (PET-OMat) chose its cut and starting positions, from which r²SCAN+rVV10 relaxed it. A reconstruction may have been missed, and no other thickness was tried.", "The values leave out spin–orbit coupling."], "values": {"surface_energy_J_per_m2": 1.17, "work_function_eV": 4.58, "tensile_surface_stress_averaged_over_directions_N_per_m": 0.3, "outer_atoms_move_out_from_slab_middle_A": {"Te": -0.12}}, "structure": {"cell": {"a": 4.333, "c": 10.893}, "sites": [["La", "1a", 0, 0, 0], ["La", "2d", "1/3", "2/3", 0.3038], ["P", "2d", "1/3", "2/3", 0.8395], ["Te", "1b", 0, 0, 0.5]], "relaxed_in": "r²SCAN+rVV10", "starting_structure": "a calculated one from the Open Quantum Materials Database", "slab": {"atoms": 12, "thickness_A": 10.9, "surface_cell": {"a": 4.33, "b": 7.5, "gamma": 90.0}}}, "ground_state": {"method": "r²SCAN+rVV10", "program": "dft", "energy_above_hull_meV_per_atom": 0, "magnetic_order": "none"}, "run_times": {"this_property": ["The learned potential PET-OMat, first guess at the structure, which DFT may not use (6 atoms): 9 s on 4 vCPUs (AMD EPYC).", "The learned potential PET-OMat, screening and relaxations of candidate slabs, 3 runs (at most 112 atoms): from 17 s (1 face) to 97 s (13 faces) on 16 vCPUs, summing to 2.5 min.", "r²SCAN+rVV10 relaxation in a fixed cell, 4 runs (cell with vacuum): from 13 s (12 atoms, 45 k-points, 4 steps) to 87 s (48 atoms, 20 k-points, 5 steps) on 16 vCPUs (AMD EPYC), summing to 3.1 min.", "r²SCAN+rVV10 single point, 8 runs: from 16 s (12 atoms, 104 k-points, cell with vacuum) to 77 s (48 atoms, 35 k-points, cell with vacuum) on 16 vCPUs, summing to 5.7 min.", "Together these used 3.0 vCPU-hours.", "These runs were for 4 cuts of its faces together."]}}